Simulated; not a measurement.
{"formula": "Mg4CdS5", "space_group": "I-4m2", "property": "point defect", "of": {"defect": "Cr on Mg's site", "site_is_one_of": [["Mg", "4e", 0, 0, 0.2009], ["Mg", "4e", 0, 0, 0.3974]]}, "method": {"name": "HSE06 supercell at one k-point, with the atoms held where r²SCAN left them after a search in PBEsol, and corrected for its size", "program": "VASP 6.6.1, with our DFT code for the band gap and the permittivities, and pydefect 0.10.1 for the correction", "known_error": "Twelve levels of V to Ni in five semiconductors, none an oxide or halide, lay 0.2 eV too near the valence band on average and up to 0.75."}, "notes": ["Charges from +4 to −2 were calculated, in a supercell of 90 atoms whose images lie 12.1 Å apart. There, at one mean-value k-point, away from Γ, VASP relaxed 41 defect structures with PBEsol, and then, with r²SCAN, the best at each charge that the defect held. A relaxation stops, often at its first step in the second functional, once it is predicted to gain under 4 meV more in the first or 8 meV in the second, and that gain is counted. One that runs out of steps may have up to 50 meV left. The size correction (after Kumagai and Oba) uses a static permittivity of 6.7 to 6.8 by axis.", "Only the nearest neighbours are listed, so longer bonds may be left out.", "The remaining notes are on the crystal's structure and ground state.", "The gap in r²SCAN is typically 20 to 30% too narrow, by our tests."], "caution": "Some of these results are doubtful; see the notes after them.", "structure": {"cell": {"a": 4.037, "c": 28.479}, "sites": [["Mg", "4e", 0, 0, 0.2009], ["Mg", "4e", 0, 0, 0.3974], ["Cd", "2a", 0, 0, 0], ["S", "2c", 0, 0.5, 0.25], ["S", "4f", 0, 0.5, 0.054], ["S", "4f", 0, 0.5, 0.6518]], "relaxed_in": "r²SCAN", "starting_structure": "a calculated one, made by putting other elements into a structure from the Materials Project or the Crystallography Open Database and relaxing it with the learned potential PET-OMat"}, "values": {"host_band_gap_eV": 3.74, "stable_charges": [2, 1, 0, -1], "transition_levels": [{"charges": "+2/+1", "above_valence_band_eV": 0.2, "below_conduction_band_eV": 3.54}, {"charges": "+1/0", "above_valence_band_eV": 1.23, "below_conduction_band_eV": 2.51}, {"charges": "0/-1", "above_valence_band_eV": 3.19, "below_conduction_band_eV": 0.55}]}, "ground_state": {"method": "r²SCAN", "program": "our DFT code", "energy_above_hull_meV_per_atom": 27, "magnetic_order": "none"}, "notes_on_the_results": {"notes": ["VASP then ran HSE06 on six of the defect's structures and on the perfect cell, with the atoms held. Those are the states that were stable in r²SCAN or might become so, with any other spin that lay lowest in PBEsol but that neither of the two could hold, and the hybrid hasn't tested any other charge. The valence-band top is the perfect cell's highest level, moved by r²SCAN's step from its k-point to the true top, and the gap of 3.7 eV is HSE06's by our DFT code.", "As the Fermi level rises through the gap, the defect's charge goes from +2 to +1, then 0, then −1. (+2/+1) lies 0.20 eV above the valence-band top and 3.54 eV below the conduction-band bottom. (+1/0) lies 1.23 eV above the valence-band top and 2.51 eV below the conduction-band bottom. (0/−1) lies 3.19 eV above the valence-band top and 0.55 eV below the conduction-band bottom.", "Counting from the valence-band top, the study from r²SCAN's energies, in the same gap, has (+2/+1) at 0.60 eV; (+1/0) at 1.59 eV; (0/−1) at 3.08 eV.", "At a charge of +2, with two unpaired electrons and 86% of the atoms' spin on one Cr, it has 4 S at 2.22 to 2.25 Å, where Mg had 4 S at 2.45 Å. At a charge of +1, with three unpaired electrons and 93% of the atoms' spin on one Cr, it has 4 S at 2.32 to 2.35 Å, where Mg had 4 S at 2.45 Å. At a charge of 0, with four unpaired electrons and 97% of the atoms' spin on one Cr, it has 4 S at 2.43 Å, where Mg had 4 S at 2.45 Å. At a charge of −1, with five unpaired electrons and 96% of the atoms' spin on one Cr, it has 4 S at 2.46 to 2.50 Å, where Mg had 4 S at 2.45 Å.", "In HSE06 some of the charge is in a band at a charge of +4 and −2, so those are left out.", "It didn't settle on every site, so a lower one may have been missed. Where Cr has a partly filled d or f shell, its levels are less sure, since its structures and spins come from semilocal functionals, and a hybrid too can misplace such a shell. That near the valence-band top, and at so high a charge, (+2/+1) may not lie in the gap at all, given the error of the correction for the cell's size.", "HSE06 often makes so wide a gap too narrow, by a few tenths of an eV or, in the widest, by over 2 eV, so levels may lie further from one edge or both than is given, and one just inside the true gap may be missed.", "The remaining notes are on the crystal's structure and ground state.", "Another structure of this formula, one from Alexandria in space group P3m1, lies 6 meV per atom below the crystal."]}, "run_times": {"this_property": ["Our DFT code, r²SCAN single point (10 atoms, 49 k-points): 7 s on 4 vCPUs (AMD EPYC).", "Our DFT code, HSE06 single point (10 atoms, 25 k-points): 17 s on 16 vCPUs (AMD EPYC).", "Our DFT code, r²SCAN single point with band energies (10 atoms, 81 k-points, bands at 4 k-points): 8 s on 4 vCPUs (AMD EPYC).", "Our DFT code, r²SCAN DFPT Γ-point phonons, permittivity and Born charges with their ground state (10 atoms, 49 k-points, further k-points of its own for the field's response): 24 s on 16 vCPUs (AMD EPYC).", "pydefect, finite-size charge corrections, 46 runs: 2 to 4 s each on 4 vCPUs, summing to 1.8 min.", "Its runs, timed or not, include those on the perfect crystal, and the semilocal search for the defect's structures."]}}